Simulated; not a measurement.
{"formula": "Na2BaPbSb2", "space_group": "Pmc2_1", "property": "relaxed structure and formation energy", "method": {"name": "r²SCAN+rVV10", "program": "dft"}, "notes": ["A learned potential took the relaxation's first steps, and DFT finished it. No distortion of lower symmetry was looked for, except any that an order of spins or orbitals brings, so the crystal may be unstable against one.", "The values with spin–orbit coupling rest on a further run, with no atom moved. All the others leave it out.", "The hull is built from a list of measured and predicted phases of these elements, in the same method. Most of those were relaxed by a learned potential and then loosely by DFT, which in a few left the potential's cell as it was.", "Without spin–orbit coupling, which lowers free atoms of Tl, Pb, Bi and Po, the cohesive energy is too high.", "A label such as Na1 counts that element's sites, in the structure's order.", "The formation energy is relative to bcc Na, bcc Ba, fcc Pb and rhombohedral Sb.", "Our list of phases has no other structure of this formula, so none was compared.", "Its two gaps alone don't show whether spin–orbit coupling has inverted the bands.", "Without spin–orbit coupling, the gap in r²SCAN+rVV10 of a compound of Pb, Bi or Po can be far wider than the real one, as it is in PbTe and Bi₂Te₃.", "With spin–orbit coupling a gap in r²SCAN+rVV10 is usually too narrow, unless the bands are inverted, so it needn't be nearer the real one than the gap without."], "caution": "Some of these results are doubtful; see the notes after them.", "structure": {"cell": {"a": 4.762, "b": 10.309, "c": 8.03}, "sites": [["Na", "2a", 0, 0.1672, 0], ["Na", "2b", 0.5, 0.0691, 0.3135], ["Ba", "2a", 0, 0.4239, 0.3906], ["Pb", "2b", 0.5, 0.2948, 0.7102], ["Sb", "2a", 0, 0.1209, 0.6121], ["Sb", "2b", 0.5, 0.3478, 0.0837]], "relaxed_in": "r²SCAN+rVV10", "before_relaxation": {"source": "a calculated one from the Alexandria database", "space_group": "Pmc2_1", "cell": {"a": 4.931, "b": 10.049, "c": 8.36}, "sites": [["Na", "2a", 0, 0.1714, 0], ["Na", "2b", 0.5, 0.0689, 0.3166], ["Ba", "2a", 0, 0.4231, 0.3881], ["Pb", "2b", 0.5, 0.2995, 0.7193], ["Sb", "2a", 0, 0.1243, 0.6186], ["Sb", "2b", 0.5, 0.3603, 0.0906]]}}, "values": {"formation_energy_eV_per_atom": -0.674, "energy_above_hull_meV_per_atom": 29, "cohesive_energy_eV_per_atom": 2.87, "band_gap_eV": 0.29, "gap_is_direct": false, "least_direct_gap_eV": 0.74, "density_g_per_cm3": 5.34, "volume_Å3_per_atom": 32.85, "magnetic_order": "none", "formation_energy_with_spin_orbit_eV_per_atom": -0.671, "band_gap_with_spin_orbit_eV": 0.12, "least_direct_gap_with_spin_orbit_eV": 0.66, "dimensions_of_bonding": 3, "is_polar": true, "nearest_neighbours_Å": {"Pb–Sb": 3.05, "Na–Sb": 3.1, "Ba–Sb": 3.52}, "neighbours": {"Na1": "4 Sb (3 at 3.10 and 1 at 3.15 Å), 2 Pb at 3.58 Å, 4 Na (2 at 3.61 and 2 at 3.72 Å) and 1 Ba at 4.10 Å", "Na2": "5 Sb (3 at 3.42 and 2 at 3.48 Å), 4 Na (2 at 3.61 and 2 at 3.72 Å) and 2 Pb at 3.84 and 3.94 Å", "Ba": "5 Sb (2 at 3.52, 1 at 3.60 and 2 at 3.69 Å), 4 Pb (2 at 3.75 and 2 at 4.02 Å), 4 Na (1 at 4.10, 1 at 4.31 and 2 at 4.41 Å) and 2 Ba at 4.31 Å", "Pb": "3 Sb (1 at 3.05 and 2 at 3.08 Å), 4 Na (2 at 3.58, 1 at 3.84 and 1 at 3.94 Å) and 4 Ba (2 at 3.75 and 2 at 4.02 Å) [1 more Sb at 3.82 Å]", "Sb1": "2 Pb at 3.08 Å, 6 Na at 3.10 to 3.48 Å and 1 Ba at 3.60 Å", "Sb2": "1 Pb at 3.05 Å, 3 Na (2 at 3.10 and 1 at 3.42 Å) and 4 Ba (2 at 3.52 and 2 at 3.69 Å)"}, "lowest_mixture_of_other_formulas": [{"formula": "BaPb2Sb2", "space_group": "R-3m", "share_of_atoms": 0.417, "formation_energy_eV_per_atom": -0.597, "structure_is_from": "Alexandria"}, {"formula": "Na3Sb", "space_group": "P6_3/mmc", "share_of_atoms": 0.333, "formation_energy_eV_per_atom": -0.56, "structure_is_from": "the Materials Project"}, {"formula": "NaBaSb", "space_group": "P-62m", "share_of_atoms": 0.25, "formation_energy_eV_per_atom": -1.067, "structure_is_by_analogy": true}], "energy_above_that_mixture_meV_per_atom": 29}, "notes_on_the_results": {"notes": ["With a gap as narrow as this crystal's, r²SCAN+rVV10 can put the wrong valley lowest, as it does in Ge.", "No moments survive from a start with parallel spins.", "The band gap is indirect, from a point near k = (0.16, 0.5, 0) to a point near k = (0, 0, 0.4). The least direct gap lies at the zone-boundary point k = (0, 0.5, 0). Here k is in the reciprocal axes of the conventional cell."], "on_the_method": {"known_error": "On compounds with a large volume per atom in our tests, it missed measured formation enthalpies by 0.06 eV per atom and volumes by 1.7% on average. Its competing phases and elements may have used any of our builds. Put on one zero, their energies agreed within 0.13 meV per atom in nine of ten, but about one magnetic run in fifty ended in another state."}}, "run_times": {"relaxation_and_ground_state": ["The learned potential PET-MAD, first guess at the structure, which DFT may not use (12 atoms): 7 s on 4 vCPUs (AMD EPYC).", "r²SCAN+rVV10 single point, 3 runs (12 atoms): from 16 s (36 k-points) to 29 s (96 k-points) on 4 vCPUs (Intel Xeon), summing to 74 s.", "r²SCAN+rVV10 relaxation (12 atoms, 54 k-points, 6 steps): 14 s on 16 vCPUs (Intel Xeon).", "r²SCAN+rVV10 single point with band energies (12 atoms, 60 k-points, bands at 88 k-points): 28 s on 16 vCPUs (Intel Xeon).", "r²SCAN+rVV10 single point with band energies (12 atoms, 60 k-points, bands at 18 k-points): 24 s on 4 vCPUs (Intel Xeon).", "r²SCAN+rVV10+SOC single point with band energies, 2 runs (12 atoms, 36 k-points): 26 s (bands at 15 k-points) and 26 s (with a search for the band edges over many further k-points) on 16 vCPUs (Intel Xeon).", "Together these used 32 vCPU-minutes."]}}